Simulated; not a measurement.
{"formula": "CuAgGa2", "space_group": "R3m", "property": "relaxed structure and formation energy", "method": {"name": "r²SCAN", "program": "dft", "known_error": "On alloys and other crystals with few anions or none in our tests, it missed measured formation enthalpies by 0.05 eV per atom and volumes by 1.5% on average. Its competing phases and elements may have used any of our builds. Put on one zero, their energies agreed within 0.13 meV per atom in nine of ten, but about one magnetic run in fifty ended in another state."}, "notes": ["A learned potential took the relaxation's first steps, and DFT finished it. No distortion of lower symmetry was looked for, except any that an order of spins or orbitals brings, so the crystal may be unstable against one.", "The hull is built from a list of measured and predicted phases of these elements, in the same method. Most of those were relaxed by a learned potential and then loosely by DFT, which in a few left the potential's cell as it was.", "In our tests the cohesive energies of 22 transition metals missed by 0.4 eV per atom on average, and a compound carries its elements' errors in proportion.", "The states at the Fermi level are averaged over about 0.1 eV.", "A label such as Ga1 counts that element's sites, in the structure's order.", "The formation energy is relative to fcc Cu, fcc Ag and α-Ga.", "Our list of phases has no other structure of this formula, so none was compared."], "structure": {"cell": {"a": 2.898, "c": 25.354}, "sites": [["Cu", "3a", 0, 0, 0], ["Ag", "3a", 0, 0, 0.1653], ["Ga", "3a", 0, 0, 0.4097], ["Ga", "3a", 0, 0, 0.5891]], "relaxed_in": "r²SCAN", "before_relaxation": {"source": "a calculated one from the Alexandria database", "space_group": "R3m", "cell": {"a": 2.971, "c": 25.311}, "sites": [["Cu", "3a", 0, 0, 0], ["Ag", "3a", 0, 0, 0.1655], ["Ga", "3a", 0, 0, 0.4097], ["Ga", "3a", 0, 0, 0.5895]]}}, "values": {"formation_energy_eV_per_atom": 0.036, "energy_above_hull_meV_per_atom": 111, "cohesive_energy_eV_per_atom": 3.07, "band_gap_eV": 0.0, "states_at_fermi_level_per_eV_per_atom": 0.3, "unenhanced_sommerfeld_coefficient_mJ_per_K2_per_mol_of_atoms": 0.72, "density_g_per_cm3": 8.4, "volume_Å3_per_atom": 15.36, "magnetic_order": "none", "dimensions_of_bonding": 3, "is_polar": true, "nearest_neighbours_Å": {"Cu–Ga": 2.56, "Ag–Ga": 2.81}, "neighbours": {"Cu": "6 Ga (3 at 2.56 and 3 at 2.58 Å) and 6 Cu at 2.90 Å [cuboctahedron]", "Ag": "6 Ga (3 at 2.81 and 3 at 2.84 Å) and 6 Ag at 2.90 Å [anticuboctahedron]", "Ga1": "3 Cu at 2.56 Å, 3 Ag at 2.81 Å and 6 Ga at 2.90 Å [anticuboctahedron]", "Ga2": "3 Cu at 2.58 Å, 3 Ag at 2.84 Å and 6 Ga at 2.90 Å [cuboctahedron]"}, "lowest_mixture_of_other_formulas": [{"formula": "CuGa2", "space_group": "Fm-3m", "share_of_atoms": 0.75, "formation_energy_eV_per_atom": -0.099, "structure_is_by_analogy": true}, {"formula": "Ag", "share_of_atoms": 0.25}], "energy_above_that_mixture_meV_per_atom": 111}, "notes_on_the_results": {"notes": ["The CuGa₂ in the mixture lies 21 meV per atom below a measured form, which is in space group P4/mmm (COD 1524302).", "No lower state came from starting with parallel spins."]}, "run_times": {"relaxation_and_ground_state": ["The learned potential PET-MAD, first guess at the structure, which DFT may not use (4 atoms): 9 s on 4 vCPUs (Intel Xeon).", "r²SCAN single point, 4 runs (4 atoms): from 6 s (169 k-points, spin-polarised) to 12 s (675 k-points, spin-polarised, light settings) on 4 vCPUs (AMD EPYC), summing to 35 s.", "r²SCAN relaxation (4 atoms, 784 k-points, 5 steps): 16 s on 4 vCPUs (AMD EPYC).", "r²SCAN relaxation (4 atoms, 4,624 k-points, 5 steps): 15 s on 16 vCPUs (AMD EPYC).", "r²SCAN single point with band energies (4 atoms, 784 k-points, bands at 338 k-points): 19 s on 4 vCPUs (AMD EPYC).", "Together these used 9.3 vCPU-minutes."]}}